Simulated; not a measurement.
{"formula": "MgCoIrSn", "space_group": "F-43m", "property": "band gap", "method": {"name": "HSE06, without phonons or spin–orbit coupling", "program": "dft", "known_error": "In our tests HSE06 closed several narrow gaps, of up to 0.3 eV, and an optical one of 0.75 eV. A zero can also be false where the real crystal has a lower symmetry."}, "notes": ["The remaining notes are on the crystal's structure and ground state.", "r²SCAN puts the magnetic metals Cr, Fe and Co too low in energy beside many of their compounds, so one that has been made can seem unstable, most of all where that element is among its competing phases.", "r²SCAN can give a metal moments that are too large, or that the real one lacks, and can choose the wrong order."], "caution": "The crystal's structure or ground state is in some doubt; see the notes after the results.", "structure": {"cell": {"a": 6.252}, "sites": [["Mg", "4a", 0, 0, 0], ["Co", "4c", 0.25, 0.25, 0.25], ["Ir", "4d", 0.75, 0.75, 0.75], ["Sn", "4b", 0.5, 0.5, 0.5]], "relaxed_in": "r²SCAN", "starting_structure": "a calculated one from the Open Quantum Materials Database"}, "values": {"band_gap_eV": 0.0}, "ground_state": {"method": "r²SCAN", "program": "dft", "energy_above_hull_meV_per_atom": 82, "band_gap_eV": 0.0, "band_gap_with_spin_orbit_eV": 0.0, "magnetic_order": "antiferromagnetic"}, "notes_on_the_results": {"notes": ["The remaining notes are on the crystal's structure and ground state.", "In its magnetic order, a distortion strains the crystal by up to 1.8%, which is averaged out in the structure that is given."]}, "run_times": {"this_property": ["HSE06 single point with band energies (16 atoms, 75 k-points, bands at 7 k-points, spin-polarised): 2.5 min on 16 vCPUs (AMD EPYC).", "HSE06 single point (16 atoms, 75 k-points, spin-polarised): 64 s on 16 vCPUs (AMD EPYC).", "Together these used 56 vCPU-minutes."]}}